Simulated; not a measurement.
{"formula": "Ca4Rh3C5", "space_group": "C2/m", "property": "Bader charges", "method": {"name": "r²SCAN, with Bader's analysis of the density", "program": "our DFT code", "known_error": "In our tests on over 100 crystals, our DFT code's and VASP's mean charges of an element differed by 0.01 e in the median, and by about 0.3 e at most, in perchlorates, where our DFT code's match a calculation with all the electrons."}, "notes": ["Sites are numbered by element in the order of the structure's list, and are given only where an element's atoms differ by 0.05 e or more.", "A Bader charge is not an oxidation state: in a salt it's usually smaller, and in an alloy it also counts how the atoms share the space.", "Our own script averages the atoms' charges, and gives any maximum of the density on a bond between two like atoms of a non-metal or metalloid to those atoms.", "Electrons between the atoms, as in an electride, count as an atom's unless the density has a maximum there."], "structure": {"cell": {"a": 11.435, "b": 3.871, "c": 10.09, "beta": 114.55}, "sites": [["Ca", "4i", 0.1011, 0, 0.3999], ["Ca", "4i", 0.2555, 0, 0.8358], ["Rh", "2a", 0, 0, 0], ["Rh", "4i", 0.4538, 0, 0.1688], ["C", "2b", 0, 0.5, 0], ["C", "4i", 0.3211, 0, 0.3956], ["C", "4i", 0.3887, 0, 0.3211]], "relaxed_in": "r²SCAN", "starting_structure": "a calculated one from the Alexandria database"}, "values": {"mean_charges_e": {"Ca": 1.46, "Rh": -0.46, "C": -0.89}, "charges_of_unlike_sites_e": {"Rh1": -0.28, "Rh2": -0.55, "C1": -0.98, "C2": -0.81, "C3": -0.94}, "mean_basin_volumes_Å3": {"Ca": 13.8, "Rh": 24.3, "C": 15.0}}, "ground_state": {"method": "r²SCAN", "program": "our DFT code", "energy_above_hull_meV_per_atom": 38, "magnetic_order": "none"}, "run_times": {"this_property": ["Our DFT code, r²SCAN single point with Bader charges (12 atoms, 540 k-points): 13 s on 16 vCPUs (AMD EPYC)."]}}